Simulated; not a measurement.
{"formula": "Fe2Cr3O12", "space_group": "P-1", "property": "refractive index and optical absorption", "method": {"name": "r²SCAN+U by independent particles, moved to HSE06's gap, without excitons, local fields, phonons or spin–orbit coupling", "program": "dft", "known_error": "We have no test on magnets, and in our tests on 54 other crystals with direct gaps over 1.2 eV, it missed the refractive index measured below the gap by 3% on average."}, "notes": ["In a magnet one shift for all transitions is crude, and those within an ion's own shell, which colour many such crystals, are missing.", "The onsets share the error of HSE06's gap. In our tests on 44 magnetic insulators of 3d metals, HSE06 missed the measured gap, mostly an edge of absorption, by 0.7 eV on average, and was usually too wide.", "Coordinates of k are in the reciprocal axes of the conventional cell.", "The remaining notes are on the crystal's structure and ground state.", "In our tests on oxides, the gap in r²SCAN with a U missed measured ones by 0.5 eV on average, and was about as often too wide as too narrow.", "r²SCAN+U can choose the wrong magnetic order, or give one to a crystal that really has none."], "structure": {"cell": {"a": 6.588, "b": 8.327, "c": 9.811, "alpha": 108.18, "beta": 104.91, "gamma": 103.09}, "sites": [["Fe", "2i", 0.0548, 0.2095, 0.0165], ["Fe", "2i", 0.3708, 0.9553, 0.6082], ["Cr", "2i", 0.1254, 0.1115, 0.3406], ["Cr", "2i", 0.2184, 0.6603, 0.2551], ["Cr", "2i", 0.3992, 0.742, 0.8679], ["O", "2i", 0.0162, 0.6992, 0.1449], ["O", "2i", 0.0834, 0.0548, 0.1507], ["O", "2i", 0.1006, 0.9934, 0.6398], ["O", "2i", 0.1782, 0.3174, 0.4166], ["O", "2i", 0.1935, 0.4477, 0.1858], ["O", "2i", 0.2144, 0.7203, 0.4304], ["O", "2i", 0.2347, 0.804, 0.9613], ["O", "2i", 0.2965, 0.5362, 0.766], ["O", "2i", 0.3383, 0.0525, 0.4298], ["O", "2i", 0.3465, 0.2104, 0.0096], ["O", "2i", 0.4226, 0.8547, 0.7546], ["O", "2i", 0.4555, 0.7829, 0.261]], "relaxed_in": "r²SCAN+U (U = 2.5 eV on Fe and 1 eV on Cr)", "starting_structure": "a calculated one from the Materials Project"}, "values": {"refractive_index_at_long_wavelengths": 2.24, "electronic_permittivity": 5.02, "refractive_index_at_589_nm": 2.4, "refractive_index_at_589_nm_by_polarisation": {"at 27° from c": 2.37, "at 26° from b": 2.4, "at 32° from a": 2.42}, "birefringence_at_long_wavelengths": 0.035, "birefringence_at_589_nm": 0.052, "abbe_number": 9.5, "onset_of_direct_absorption_at_1_per_μm_eV": 3.19, "onset_above_band_gap_eV": 0.06, "onset_of_direct_absorption_at_10_per_μm_eV": 3.35, "direct_absorption_at_589_nm_per_μm": 0, "efficiency_of_an_ideal_solar_cell_0.5_μm_thick_by_direct_absorption_percent": 2.9}, "ground_state": {"method": "r²SCAN+U", "program": "dft", "energy_above_hull_meV_per_atom": 25, "magnetic_order": "antiferromagnetic"}, "notes_on_the_results": {"notes": ["Every transition is moved up by 0.99 eV, which makes the least direct gap 3.16 eV, as in HSE06. The band gap in HSE06 is 3.12 eV, and without phonons nothing is absorbed between the two.", "The transition across r²SCAN+U's least direct gap, at a point near k = (0.43, 0.11, −0.12), is weak: its Kane energy 2|p|²/m is 0.01 eV, as a mean over polarisations. The first transition at that point whose mean Kane energy is 1 eV or more lies 3.01 eV higher.", "The polarisations' onsets lie close together: their spread, from where one reaches 1 per μm to where all do, is 0.07 eV.", "Up to 10 eV, the mean ε₂, smoothed by 0.1 eV, has peaks of 6.2 at 4.4 eV and 5.3 at 6.1 eV.", "Sunlight (AM1.5G) offers 1.3 mA/cm² above the band gap of 3.12 eV, of which a film 500 nm thick on a mirror, with no reflection at its front, absorbs 1.1. With only the radiative loss of a perfect absorber with that gap, a film's efficiency would be 2.9%.", "The remaining notes are on the crystal's structure and ground state.", "The crystal lies 25 meV per atom above another structure of this formula, one from the Materials Project in space group Pbcn."]}, "run_times": {"this_property": ["HSE06 single point with band energies (34 atoms, 20 k-points, bands at 8 k-points, spin-polarised): 2.0 min on 16 vCPUs (AMD EPYC).", "r²SCAN+U single point with independent-particle optics (34 atoms, 96 k-points, 297 bands, k·p interpolation between the k-points, spin-polarised): 5.9 min on 16 vCPUs (AMD EPYC).", "r²SCAN+U single point with independent-particle optics (34 atoms, 96 k-points, 1 k-point for the optics, 98 empty bands, spin-polarised): 4.3 min on 16 vCPUs (AMD EPYC).", "Together these used 3.3 vCPU-hours."]}}